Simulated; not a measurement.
{"formula": "CaMgZnF6", "space_group": "P-31c", "property": "dielectric response", "method": {"name": "r²SCAN perturbation theory, at 0 K", "program": "dft", "known_error": "In our tests against measurements, in r²SCAN, electronic permittivities of main-group and closed-shell compounds were typically 4% too high (65 crystals), and static ones under 20 were 4% off (85, mostly measured at room temperature)."}, "notes": ["The indices and the reflectance, at normal incidence, hold well below the gap and above the vibrations, and the polarisability is by Clausius and Mossotti's relation. A single permittivity is a mean over directions, and the single index and the reflectance follow from the mean electronic permittivity. The principal indices are listed lowest first, and the birefringence is their spread.", "Tensors have x along a and y in the plane of a and b, and a Born tensor is that of the atom at its site's listed position, with a row for each direction of the field.", "The listed frequencies are harmonic, at Γ and transverse, with each degenerate set given once. Stability away from Γ wasn't calculated.", "The remaining notes are on the crystal's structure and ground state.", "The gap of a halide in r²SCAN is typically 25 to 35% too narrow, by our tests."], "structure": {"cell": {"a": 5.21, "c": 9.728}, "sites": [["Ca", "2b", 0, 0, 0], ["Mg", "2c", "1/3", "2/3", 0.25], ["Zn", "2d", "2/3", "1/3", 0.25], ["F", "12i", 0.0066, 0.3568, 0.1385]], "relaxed_in": "r²SCAN", "starting_structure": "a calculated one from the Alexandria database"}, "values": {"static_permittivity": 6.4, "electronic_permittivity": 2.1, "ionic_permittivity": 4.3, "refractive_index": 1.45, "principal_refractive_indices": [1.438, 1.455, 1.455], "birefringence": 0.016, "reflectance_below_the_gap": 0.034, "electronic_polarisability_Å3_per_formula_unit": 7.33, "static_permittivity_tensor": [[6.07, 0, 0], [0, 6.07, 0], [0, 0, 7.06]], "electronic_permittivity_tensor": [[2.12, 0, 0], [0, 2.12, 0], [0, 0, 2.07]], "born_charges_e": [{"site": "Ca", "mean": 2.39, "tensor": [[2.33, -0.07, 0], [0.07, 2.33, 0], [0, 0, 2.51]]}, {"site": "Mg", "mean": 1.98, "tensor": [[2.09, 0, 0], [0, 2.09, 0], [0, 0, 1.77]]}, {"site": "Zn", "mean": 2.16, "tensor": [[2.25, 0, 0], [0, 2.25, 0], [0, 0, 1.99]]}, {"site": "F", "mean": -1.09, "tensor": [[-1.17, 0.02, 0.22], [0.02, -1.05, -0.22], [0.23, -0.23, -1.05]]}], "infrared_active_frequencies_cm-1": [124, 128, 158, 179, 192, 223, 276, 304, 310, 336, 350, 384, 423, 454], "permittivity_that_each_adds": [0.02, 0.99, 0.06, 0.14, 1.14, 0.01, 0.01, 0.4, 0.14, 0.03, 0.2, 0.72, 0.27, 0.16], "other_optical_frequencies_cm-1": [97, 109, 151, 156, 216, 222, 241, 246, 258, 280, 296, 326, 365, 383, 397, 405, 455, 459, 487, 527], "highest_polar_longitudinal_frequency_cm-1": 550}, "ground_state": {"method": "r²SCAN", "program": "dft", "energy_above_hull_meV_per_atom": 21, "magnetic_order": "none"}, "notes_on_the_results": {"notes": ["Of the 4.30 that the ions add to the mean permittivity, 1.14 comes from the vibration at 192 cm⁻¹ (kinetic energy 74% F and 24% Ca), 0.99 from that at 128 cm⁻¹ (67% F, 15% Zn and 15% Ca) and 0.72 from that at 384 cm⁻¹ (64% F and 29% Mg). The polar vibrations' mean frequency, weighted by what each adds and taken over inverse squares, is 194 cm⁻¹.", "The lowest optical vibration's kinetic energy is 53% F, 37% Zn and 10% Mg, and the highest one's 52% F and 40% Mg.", "The structure's symmetry forbids piezoelectricity."]}, "run_times": {"this_property": ["r²SCAN DFPT Γ-point phonons, permittivity and Born charges with their ground state (18 atoms, 48 k-points, further k-points of its own for the field's response): 32 s on 16 vCPUs (Intel Xeon)."]}}